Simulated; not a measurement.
{"formula": "Sc6Ru7Ga16", "space_group": "Fm-3m", "property": "phonon spectrum", "method": {"name": "harmonic phonons by finite displacements in r²SCAN", "program": "Our DFT code for the forces and phonopy 4.13 for the interpolation, with our own scripts for the force constants and sums", "known_error": "In our tests of r²SCAN, 11 of 136 crystals with a measured structure had an imaginary mode, and in 7 crystals whose lowest mode was at 20i to 73i cm⁻¹, VASP's lay within 9 cm⁻¹ of it."}, "notes": ["The force constants are from frozen waves at 3 distinct wavevectors, on a superlattice that is at least 17 Å across. The softest waves were calculated again with more k-points.", "The electrons are smeared by 0.15 eV, which weakens any anomaly that comes from the Fermi surface.", "The zone's boundary is listed only where a wave doubles the cell.", "In a metal an imaginary mode can depend on the functional: in our test on a compound without moments, one of about 70i cm⁻¹ in r²SCAN was a real 75 in PBEsol.", "The k-points can move a metal's low modes far: in our tests a denser mesh raised one by half in one metal, and made a large imaginary one real in another.", "The dispersion's lines are in the reciprocal axes of the conventional cell, and run from Γ up to the wave that doubles the primitive cell. A point with * is interpolated, which is least sure for the lowest branches, and can make a real mode imaginary.", "A negative frequency is an imaginary one."], "caution": "Some of these results are doubtful; see the notes after them.", "structure": {"cell": {"a": 12.328}, "sites": [["Sc", "24e", 0.2741, 0, 0], ["Ru", "4a", 0, 0, 0], ["Ru", "24d", 0, 0.25, 0.25], ["Ga", "32f", 0.125, 0.125, 0.125], ["Ga", "32f", 0.3455, 0.3455, 0.3455]], "relaxed_in": "r²SCAN", "starting_structure": "a calculated one from the Materials Project"}, "values": {"has_imaginary_modes": true, "most_imaginary_frequency_cm-1": -14, "most_imaginary_at": "X", "highest_frequency_cm-1": 281, "optical_frequencies_at_gamma_cm-1": [41, 41, 41, 66, 66, 66, 74, 74, 74, 83, 90, 90, 90, 92, 106, 106, 107, 107, 107, 114, 114, 121, 121, 121, 124, 124, 124, 143, 143, 143, 154, 154, 154, 157, 157, 160, 164, 167, 167, 167, 169, 169, 169, 172, 172, 172, 173, 173, 173, 187, 187, 187, 191, 205, 206, 206, 206, 208, 208, 208, 211, 211, 211, 223, 223, 223, 225, 225, 232, 232, 251, 251, 251, 256, 256, 259, 259, 259, 260, 260, 260, 274, 274, 274], "frequencies_at_zone_boundary_cm-1": {"X": [-14, 16, 16, 44, 73, 73, 74, 74, 77, 84, 84, 85, 92, 94, 94, 94, 98, 104, 104, 105, 107, 107, 112, 114, 117, 125, 125, 127, 127, 129, 131, 133, 135, 143, 143, 146, 150, 152, 155, 155, 155, 158, 160, 160, 163, 164, 170, 171, 173, 173, 173, 173, 178, 183, 189, 189, 193, 193, 195, 205, 206, 210, 210, 210, 210, 219, 220, 220, 227, 229, 229, 231, 238, 245, 248, 248, 248, 258, 258, 258, 261, 261, 264, 267, 267, 280, 281], "L": [30, 30, 33, 56, 56, 59, 59, 68, 78, 78, 79, 79, 80, 80, 87, 93, 101, 101, 102, 107, 107, 114, 118, 124, 124, 126, 126, 131, 134, 134, 135, 136, 136, 141, 141, 145, 147, 147, 153, 153, 156, 160, 160, 160, 166, 166, 169, 169, 170, 170, 171, 181, 183, 187, 187, 187, 196, 196, 198, 202, 206, 208, 208, 209, 209, 222, 222, 223, 229, 233, 233, 235, 235, 239, 239, 245, 256, 257, 257, 257, 257, 264, 272, 272, 272, 274, 274]}, "dispersion_cm-1": {"(ζ, 0, 0)": {"ζ = 0": [0, 0, 0, 41, 41, 41, 66, 66, 66, 74, 74, 74, 83, 90, 90, 90, 92, 106, 106, 107, 107, 107, 114, 114, 121, 121, 121, 124, 124, 124, 143, 143, 143, 154, 154, 154, 157, 157, 160, 164, 167, 167, 167, 169, 169, 169, 172, 172, 172, 173, 173, 173, 187, 187, 187, 191, 205, 206, 206, 206, 208, 208, 208, 211, 211, 211, 223, 223, 223, 225, 225, 232, 232, 251, 251, 251, 256, 256, 259, 259, 259, 260, 260, 260, 274, 274, 274], "ζ = 1/2*": [29, 29, 40, 41, 51, 51, 62, 74, 74, 74, 74, 83, 84, 91, 91, 92, 94, 97, 97, 98, 98, 113, 118, 118, 119, 125, 128, 131, 132, 132, 137, 137, 149, 149, 150, 150, 153, 154, 156, 156, 159, 161, 162, 162, 162, 164, 167, 172, 172, 173, 175, 175, 182, 189, 189, 191, 194, 196, 202, 202, 205, 205, 209, 210, 213, 213, 219, 229, 230, 231, 231, 235, 236, 239, 247, 247, 247, 258, 259, 259, 262, 262, 263, 271, 271, 274, 278], "ζ = 1": [-14, 16, 16, 44, 73, 73, 74, 74, 77, 84, 84, 85, 92, 94, 94, 94, 98, 104, 104, 105, 107, 107, 112, 114, 117, 125, 125, 127, 127, 129, 131, 133, 135, 143, 143, 146, 150, 152, 155, 155, 155, 158, 160, 160, 163, 164, 170, 171, 173, 173, 173, 173, 178, 183, 189, 189, 193, 193, 195, 205, 206, 210, 210, 210, 210, 219, 220, 220, 227, 229, 229, 231, 238, 245, 248, 248, 248, 258, 258, 258, 261, 261, 264, 267, 267, 280, 281]}, "(ζ, ζ, 0)": {"ζ = 0": [0, 0, 0, 41, 41, 41, 66, 66, 66, 74, 74, 74, 83, 90, 90, 90, 92, 106, 106, 107, 107, 107, 114, 114, 121, 121, 121, 124, 124, 124, 143, 143, 143, 154, 154, 154, 157, 157, 160, 164, 167, 167, 167, 169, 169, 169, 172, 172, 172, 173, 173, 173, 187, 187, 187, 191, 205, 206, 206, 206, 208, 208, 208, 211, 211, 211, 223, 223, 223, 225, 225, 232, 232, 251, 251, 251, 256, 256, 259, 259, 259, 260, 260, 260, 274, 274, 274], "ζ = 1/2*": [25, 30, 35, 42, 57, 65, 65, 70, 74, 78, 79, 81, 82, 83, 95, 98, 99, 99, 99, 100, 108, 115, 117, 118, 119, 125, 129, 129, 130, 131, 133, 135, 142, 142, 145, 149, 149, 151, 154, 156, 157, 159, 160, 161, 165, 165, 169, 169, 172, 174, 177, 178, 182, 184, 188, 192, 192, 194, 198, 199, 204, 204, 210, 213, 213, 218, 218, 223, 230, 232, 233, 238, 239, 239, 243, 246, 250, 252, 257, 258, 259, 266, 266, 272, 274, 275, 275], "ζ = 1": [-14, 16, 16, 44, 73, 73, 74, 74, 77, 84, 84, 85, 92, 94, 94, 94, 98, 104, 104, 105, 107, 107, 112, 114, 117, 125, 125, 127, 127, 129, 131, 133, 135, 143, 143, 146, 150, 152, 155, 155, 155, 158, 160, 160, 163, 164, 170, 171, 173, 173, 173, 173, 178, 183, 189, 189, 193, 193, 195, 205, 206, 210, 210, 210, 210, 219, 220, 220, 227, 229, 229, 231, 238, 245, 248, 248, 248, 258, 258, 258, 261, 261, 264, 267, 267, 280, 281]}, "(ζ, ζ, ζ)": {"ζ = 0": [0, 0, 0, 41, 41, 41, 66, 66, 66, 74, 74, 74, 83, 90, 90, 90, 92, 106, 106, 107, 107, 107, 114, 114, 121, 121, 121, 124, 124, 124, 143, 143, 143, 154, 154, 154, 157, 157, 160, 164, 167, 167, 167, 169, 169, 169, 172, 172, 172, 173, 173, 173, 187, 187, 187, 191, 205, 206, 206, 206, 208, 208, 208, 211, 211, 211, 223, 223, 223, 225, 225, 232, 232, 251, 251, 251, 256, 256, 259, 259, 259, 260, 260, 260, 274, 274, 274], "ζ = 1/4*": [28, 28, 38, 41, 41, 61, 61, 67, 67, 76, 77, 77, 81, 87, 90, 90, 93, 100, 100, 102, 111, 111, 116, 116, 121, 121, 125, 129, 129, 130, 144, 144, 146, 146, 150, 150, 154, 154, 154, 159, 160, 161, 161, 163, 166, 166, 171, 171, 172, 172, 175, 179, 181, 190, 191, 191, 198, 198, 200, 204, 206, 206, 208, 209, 209, 214, 223, 223, 230, 231, 231, 235, 235, 242, 242, 247, 255, 255, 257, 258, 258, 262, 269, 269, 273, 273, 273], "ζ = 1/2": [30, 30, 33, 56, 56, 59, 59, 68, 78, 78, 79, 79, 80, 80, 87, 93, 101, 101, 102, 107, 107, 114, 118, 124, 124, 126, 126, 131, 134, 134, 135, 136, 136, 141, 141, 145, 147, 147, 153, 153, 156, 160, 160, 160, 166, 166, 169, 169, 170, 170, 171, 181, 183, 187, 187, 187, 196, 196, 198, 202, 206, 208, 208, 209, 209, 222, 222, 223, 229, 233, 233, 235, 235, 239, 239, 245, 256, 257, 257, 257, 257, 264, 272, 272, 272, 274, 274]}}, "density_of_states": {"bin_width_cm-1": 20, "percent_of_modes": [1, 3, 2, 7, 8, 8, 9, 11, 12, 8, 9, 8, 8, 8, 0], "percent_imaginary": "<0.1"}, "mean_frequency_cm-1": null, "zero_point_energy_meV_per_atom": null, "vibrational_entropy_J_per_K_mol_atoms": null, "isochoric_heat_capacity_J_per_K_mol_atoms": null}, "ground_state": {"method": "r²SCAN", "program": "our DFT code", "energy_above_hull_meV_per_atom": 46, "magnetic_order": "none"}, "notes_on_the_results": {"notes": ["There are imaginary modes at 1 of the 3 wavevectors that were calculated. The lowest calculated mode is 14i cm⁻¹ at X. It has 41% of its kinetic energy on Ga, 40% on Ru and 19% on Sc, and moves the atoms mostly across the wavevector. So the crystal, as calculated, would probably distort at 0 K, unless zero-point motion prevents it. Heat can make such a structure stable, which harmonic phonons can't show.", "The sums over the modes don't count as values, since they need every mode to be real. With every imaginary mode taken as a real one of the same size, the sums over the zone give a mean frequency of 163 cm⁻¹, a zero-point energy of 30.3 meV per atom, and at 298 K an entropy of 34.5 and a heat capacity of 23.5 J/(K·mol of atoms)."]}, "run_times": {"this_property": ["Our DFT code, r²SCAN single point, 37 runs: from 16 s (29 atoms, 6×6×6 k-mesh) to 13 min (58 atoms, 256 k-points) on 16 vCPUs, summing to 3.4 h.", "phonopy, phonon spectrum and thermal properties from given force constants (29 atoms): 2 s on 4 vCPUs (AMD EPYC).", "phonopy, phonon density of states from given force constants (29 atoms): 2 s on 4 vCPUs (AMD EPYC).", "phonopy, phonon dispersion from given force constants (29 atoms): 2 s on 4 vCPUs (AMD EPYC).", "Together these used 54 vCPU-hours."]}}